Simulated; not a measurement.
{"formula": "ZnV2O6", "space_group": "P-31m", "property": "band gap", "method": {"name": "HSE06, without phonons or spin–orbit coupling, but for the values that name the coupling", "program": "dft", "known_error": "In our tests on 25 oxides of early transition metals to which it gave 2 to 4 eV, HSE06 missed the measured gap, mostly an edge of absorption, by 0.4 eV on average, and was usually too wide."}, "notes": ["HSE06's band edges were sought on its k-mesh, at points where the ground state's bands lie at or near their edges, and where its own levels pointed to a narrower gap. So a place that symmetry doesn't fix is usually taken from those bands, and is only rough.", "Coordinates of k are in the reciprocal axes of the conventional cell."], "caution": "The crystal's structure or ground state is in some doubt; see the notes after the results.", "values": {"band_gap_eV": 2.75, "gap_type": "indirect", "valence_top_at": "near k = (0.29, 0, 0)", "conduction_bottom_at": "M", "least_direct_gap_eV": 2.87, "least_direct_gap_at": "near k = (0.29, 0, 0)", "band_gap_with_spin_orbit_eV": 2.74}, "measured": ["Measured on ZnV2O6 (C2/m): band gap 2.09 eV (powder, diffuse reflectance).", "Measured on ZnV2O6 (C2/m): smallest direct gap 2.6 eV (powder, diffuse reflectance)."], "structure": {"cell": {"a": 4.834, "c": 4.436}, "sites": [["Zn", "1a", 0, 0, 0], ["V", "2d", "1/3", "2/3", 0.5], ["O", "6k", 0.3564, 0, 0.2703]], "relaxed_in": "r²SCAN", "starting_structure": "a calculated one from the Open Quantum Materials Database"}, "ground_state": {"method": "r²SCAN", "program": "dft", "energy_above_hull_meV_per_atom": 99, "band_gap_eV": 1.76, "magnetic_order": "none"}, "notes_on_the_results": {"notes": ["The gap with spin–orbit coupling is HSE06's, less the 0.01 eV that the coupling takes from the gap in r²SCAN on this structure.", "The remaining notes are on the crystal's structure and ground state.", "Another structure of this formula, one from the Materials Project in space group C2/m, lies 93 meV per atom below the crystal."]}, "run_times": {"this_property": ["HSE06 single point with band energies (9 atoms, 5×5×5 k-mesh, bands at 9 k-points): 14 s on 16 vCPUs (AMD EPYC).", "r²SCAN+SOC single point with band energies (9 atoms, 5×5×5 k-mesh, with a search for the band edges over many further k-points): 5 s on 16 vCPUs (AMD EPYC).", "Together these used 5.1 vCPU-minutes.", "Of these, the runs added for a study of the band edges with spin–orbit coupling (methods run: r²SCAN+SOC) used 80 vCPU-seconds.", "A calculation may also rest on runs that weren't added for it."]}}